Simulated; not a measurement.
{"material": "Imma BaAg₂(011) on Pnma MoGe₂(001)", "family": "joints between two conductors", "design": {"substrate": "MoGe2", "film": "BaAg2", "fit": 1}, "method": "One abrupt interface between two stoichiometric slabs in vacuum, at 0 K, with the film strained to the substrate. Each crystal was relaxed beforehand in r²SCAN+rVV10 in VASP. The learned potential PET-MAD ranked its faces and endings, and with D3 chose the arrangement, and but for a ferromagnet set the film's thinning and inner displacements and each slab's far face, which DFT holds as they are. r²SCAN+rVV10 in our DFT code (PAW, 480 eV, dipole correction) relaxed up to 6 Å on each side of the interface, and the same atoms of each slab alone, for up to three pairs of endings. The values are those of the pair with the highest work of separation less what its two cuts cost in the potential.", "check_against_measurements": {"summary": "The works were compared with published values for 30 pairs. The 6 pairs of solid elements, whose values rest on estimated surface energies, were 0.27 J/m² off (root mean square), but the 24 of a metal on a carbide, nitride or boride, mostly measured as liquid drops and then raised by 28% (the median by which the solid metals' calculated surface energies exceed their liquids' measured surface tensions), were 1.3 J/m² too high on average, and their differences hardly beat predicting none (1.15 against 1.26 J/m²). The work functions of 41 faces, nearly all of elements, were 0.31 eV off, and 0.11 eV too low on average. Works between other compounds, and the distance, are unchecked. About a fifth of the library was added after this comparison: most of its magnets, ordered alloys and semimetals, every crystal of over 24 atoms, and those with Pr, Nd or a noble gas.", "properties": {"work of separation": {"bar": "missed, with an error in a change of 1.18 J/m², against a bar of 0.45 and 1.44 for predicting no change", "least_change_taken_as_resolved": "1.45 J/m²"}, "contact potential": {"bar": "missed, with an error in a change of 0.41 eV, against a bar of 0.30 and 0.82 for predicting no change", "least_change_taken_as_resolved": "0.45 eV"}}}, "warnings": ["Nothing tests whether the two crystals would react, or whether this interface could be grown. Other faces, endings or oxygen contents can give very different values."], "caution": "Some of these results are doubtful; see the notes after them.", "substrate": {"formula": "MoGe2", "space_group": "Pnma", "lattice_lengths_A": [6.334, 3.451, 8.56], "face": "(001)", "cells_in_the_ending": 1, "outer_planes_before_relaxing": "Ge, Ge at 0.7 Å, Ge at 1.5 Å, Mo at 1.8 Å", "bare_work_function_eV": 5.32}, "film": {"formula": "BaAg2", "space_group": "Imma", "lattice_lengths_A": [4.95, 7.989, 8.359], "face": "(011)", "cells_in_the_ending": 1, "outer_planes_before_relaxing": "BaAg, Ag at 1.1 Å, Ag at 2.3 Å", "bare_work_function_eV": 2.35}, "fit": "3 cells of BaAg₂(011) on 4 of MoGe₂(001), with [11-1] along [100], in 87.4 Å² and 108 atoms; the film is strained by +2.6% and −0.7% in the plane and −1.0% along its normal", "values": {"work_of_separation_J_per_m2": 1.64, "shortest_distance_across_A": 2.68, "contact_potential_eV": -2.97}, "standard_errors": {"work_of_separation_J_per_m2": 0.02, "contact_potential_eV": 0.5, "shortest_distance_across_A": 0.04}, "definitions": {"work_of_separation_J_per_m2": "The energy to part the interface into two relaxed slabs, with the film still strained.", "shortest_distance_across_A": "The shortest distance between an atom of the substrate and one of the film.", "contact_potential_eV": "The film's work function less the substrate's, on the bare faces that join.", "standard_errors": "Rough allowances for tied endings, a field in a slab or charge in r²SCAN's bands. They aren't statistical, and leave out the method's own error."}, "search": ["the learned potential PET-MAD, with D3's dispersion, relaxed 32 placings of 2 pairs of endings, and has a work of separation of 1.61 J/m² for this one", "MoGe₂ ends, before relaxing and in one cell of its face, in Ge, Ge at 0.7 Å, Ge at 1.5 Å, Mo at 1.8 Å", "BaAg₂ ends, before relaxing and in one cell of its face, in BaAg, Ag at 1.1 Å, Ag at 2.3 Å"], "other_endings": ["in the same DFT with MoGe₂ ending in Ge, Mo at 0.3 Å, Mo at 1.7 Å, Ge at 2.0 Å, which ranks 0.06 J/m² behind: contact potential −1.96 eV and work of separation 1.61 J/m²", "another pair of endings ties with the first, in this ranking or in the potential's alone, so its values could have come first"], "bonding": "shortest distance across 2.68 Å (Ag–Ge, the film's atom first); contacts within 1.17 times their covalent radii and 0.7 Å of both atoms' shortest: Ag–Ge 13.7 per nm² at 2.68–3.08 Å, Ba–Ge 10.3 per nm² at 3.08–3.46 Å, Ag–Mo 1.1 per nm² at 3.12 Å", "structure": {"cell_A": [[0.0, 6.334, 0.0], [-13.805, 0.0, 0.0], [0.0, 0.0, 36.0]], "symbols": "Ge Mo Mo Ge Ge Ge Ge Mo Mo Ge Ge Ge Ge Mo Mo Ge Ge Ge Ge Mo Mo Ge Ge Ge Ge Mo Mo Ge Ge Ge Ge Mo Mo Ge Ge Ge Ge Mo Mo Ge Ge Ge Ge Mo Mo Ge Ge Ge Ge Mo Mo Ge Ge Ge Ge Mo Mo Ge Ge Ge Ge Mo Mo Ge Ge Ge Ge Mo Mo Ge Ge Ge Ba Ag Ag Ag Ag Ba Ba Ag Ag Ag Ag Ba Ba Ag Ag Ag Ag Ba Ba Ag Ag Ag Ag Ba Ba Ag Ag Ag Ag Ba Ba Ag Ag Ag Ag Ba", "substrate_atoms": 72, "positions_from_the_learned_potential_A": [[-9.49, 2.79, 6.53], [-7.76, 4.57, 6.7], [-7.77, 1.64, 8.05], [-9.49, 6.03, 7.89], [-7.76, 4.16, 9.15], [-9.49, 2.37, 9.87], [-7.77, 0.43, 10.59], [-9.49, 4.76, 11.04], [-9.49, 1.58, 12.35], [-7.77, 3.57, 12.69], [-9.48, 5.49, 13.48], [-7.76, 0.88, 14.18], [-9.5, 2.77, 14.98], [-7.78, 4.77, 15.33], [-7.76, 1.66, 16.67], [-9.49, 6.04, 16.86], [-7.86, 4.0, 17.95], [-9.65, 1.92, 18.57], [-6.04, 2.79, 6.53], [-4.31, 4.57, 6.7], [-4.31, 1.64, 8.05], [-6.04, 6.03, 7.89], [-4.31, 4.16, 9.15], [-6.04, 2.37, 9.87], [-4.31, 0.43, 10.59], [-6.04, 4.76, 11.04], [-6.04, 1.58, 12.35], [-4.31, 3.57, 12.69], [-6.05, 5.49, 13.48], [-4.32, 0.88, 14.18], [-6.05, 2.78, 14.98], [-4.33, 4.77, 15.29], [-4.29, 1.67, 16.64], [-6.03, 6.02, 16.89], [-4.31, 4.13, 17.79], [-6.01, 2.22, 18.56], [-2.59, 2.79, 6.53], [-0.86, 4.57, 6.7], [-0.86, 1.64, 8.05], [-2.59, 6.03, 7.89], [-0.86, 4.16, 9.15], [-2.59, 2.37, 9.87], [-0.86, 0.43, 10.59], [-2.59, 4.76, 11.04], [-2.59, 1.58, 12.35], [-0.86, 3.57, 12.69], [-2.59, 5.49, 13.47], [-0.86, 0.86, 14.14], [-2.57, 2.76, 14.96], [-0.87, 4.74, 15.32], [-0.81, 1.61, 16.59], [-2.58, 6.04, 16.75], [-1.12, 3.89, 17.92], [-2.19, 1.45, 18.7], [-12.94, 2.79, 6.53], [-11.22, 4.57, 6.7], [-11.22, 1.64, 8.05], [-12.94, 6.03, 7.89], [-11.22, 4.16, 9.15], [-12.94, 2.37, 9.87], [-11.22, 0.43, 10.59], [-12.94, 4.76, 11.04], [-12.94, 1.58, 12.35], [-11.22, 3.57, 12.69], [-12.94, 5.48, 13.48], [-11.21, 0.86, 14.15], [-12.93, 2.78, 14.92], [-11.21, 4.77, 15.3], [-11.28, 1.62, 16.62], [-12.94, 5.95, 16.82], [-11.2, 4.05, 17.87], [-12.95, 2.35, 18.54], [-11.34, 1.74, 29.47], [-9.96, 4.88, 29.05], [-12.7, 4.8, 28.43], [-13.7, 0.8, 27.14], [-11.83, 2.8, 26.19], [-10.47, 5.99, 26.05], [-13.67, 0.9, 23.78], [-12.37, 4.03, 23.43], [-10.46, 5.97, 22.41], [-11.47, 2.05, 21.23], [-0.45, 2.33, 20.88], [-13.07, 5.56, 20.11], [-2.14, 5.96, 29.47], [-0.76, 2.77, 29.05], [-3.5, 2.69, 28.43], [-4.5, 5.02, 27.14], [-2.62, 0.69, 26.19], [-1.26, 3.88, 26.05], [-4.67, 5.13, 23.68], [-3.14, 1.96, 23.69], [-1.33, 4.22, 22.74], [-2.44, 0.21, 21.41], [-4.4, 0.07, 19.29], [-3.7, 3.29, 20.69], [-6.74, 3.85, 29.47], [-5.36, 0.66, 29.05], [-8.1, 0.58, 28.43], [-9.1, 2.91, 27.14], [-7.23, 4.91, 26.19], [-5.86, 1.77, 26.05], [-9.17, 3.0, 23.58], [-7.87, 6.24, 23.75], [-5.9, 1.8, 22.77], [-7.05, 3.41, 20.86], [-9.79, 4.01, 20.26], [-7.74, 0.15, 20.31]], "relaxed_positions_A": [[-9.49, 2.79, 6.53], [-7.76, 4.57, 6.7], [-7.77, 1.64, 8.05], [-9.49, 6.03, 7.89], [-7.76, 4.16, 9.15], [-9.49, 2.37, 9.87], [-7.77, 0.43, 10.59], [-9.49, 4.76, 11.04], [-9.49, 1.58, 12.35], [-7.77, 3.57, 12.69], [-9.48, 5.47, 13.48], [-7.76, 0.86, 14.17], [-9.48, 2.77, 14.92], [-7.77, 4.74, 15.34], [-7.76, 1.67, 16.63], [-9.49, 6.08, 16.78], [-7.83, 3.98, 17.95], [-9.61, 1.91, 18.54], [-6.04, 2.79, 6.53], [-4.31, 4.57, 6.7], [-4.31, 1.64, 8.05], [-6.04, 6.03, 7.89], [-4.31, 4.16, 9.15], [-6.04, 2.37, 9.87], [-4.31, 0.43, 10.59], [-6.04, 4.76, 11.04], [-6.04, 1.58, 12.35], [-4.31, 3.57, 12.69], [-6.05, 5.48, 13.48], [-4.32, 0.87, 14.16], [-6.03, 2.77, 14.93], [-4.33, 4.74, 15.28], [-4.29, 1.68, 16.63], [-6.03, 6.05, 16.83], [-4.26, 4.1, 17.78], [-6.03, 2.07, 18.54], [-2.59, 2.79, 6.53], [-0.86, 4.57, 6.7], [-0.86, 1.64, 8.05], [-2.59, 6.03, 7.89], [-0.86, 4.16, 9.15], [-2.59, 2.37, 9.87], [-0.86, 0.43, 10.59], [-2.59, 4.76, 11.04], [-2.59, 1.58, 12.35], [-0.86, 3.57, 12.69], [-2.59, 5.47, 13.47], [-0.86, 0.84, 14.12], [-2.58, 2.75, 14.93], [-0.87, 4.71, 15.32], [-0.82, 1.59, 16.55], [-2.6, 6.05, 16.73], [-1.04, 3.85, 17.92], [-2.21, 1.47, 18.66], [-12.94, 2.79, 6.53], [-11.22, 4.57, 6.7], [-11.22, 1.64, 8.05], [-12.94, 6.03, 7.89], [-11.22, 4.16, 9.15], [-12.94, 2.37, 9.87], [-11.22, 0.43, 10.59], [-12.94, 4.76, 11.04], [-12.94, 1.58, 12.35], [-11.22, 3.57, 12.69], [-12.94, 5.46, 13.48], [-11.21, 0.85, 14.14], [-12.93, 2.77, 14.89], [-11.2, 4.72, 15.31], [-11.24, 1.66, 16.58], [-12.93, 6.0, 16.75], [-11.22, 4.03, 17.87], [-12.92, 2.2, 18.52], [-11.39, 1.78, 29.54], [-10.01, 4.93, 29.12], [-12.75, 4.85, 28.49], [-13.75, 0.85, 27.2], [-11.88, 2.85, 26.25], [-10.52, 6.04, 26.11], [-13.74, 0.91, 23.83], [-12.38, 4.02, 23.51], [-10.5, 5.94, 22.45], [-11.53, 2.08, 21.42], [-0.47, 2.32, 20.84], [-13.07, 5.55, 20.18], [-2.19, 6.0, 29.54], [-0.81, 2.82, 29.12], [-3.55, 2.74, 28.49], [-4.55, 5.07, 27.2], [-2.67, 0.73, 26.25], [-1.31, 3.92, 26.11], [-4.66, 5.16, 23.75], [-3.18, 1.96, 23.73], [-1.33, 4.17, 22.76], [-2.48, 0.18, 21.43], [-4.37, 0.01, 19.26], [-3.75, 3.24, 20.69], [-6.79, 3.89, 29.54], [-5.41, 0.71, 29.12], [-8.15, 0.62, 28.49], [-9.15, 2.96, 27.2], [-7.28, 4.96, 26.25], [-5.92, 1.81, 26.11], [-9.15, 3.01, 23.62], [-7.9, 6.24, 23.81], [-5.96, 1.84, 22.82], [-7.12, 3.33, 20.78], [-9.86, 3.96, 20.27], [-7.77, 0.1, 20.38]], "largest_force_eV_per_A": 0.053}, "notes_on_the_results": {"known_limit": "The crystals have begun to react or mix, which the values include, where atoms have lost at least half of their shortest bonds to their own crystal and are bonded to the other: 2 Ag of BaAg₂ (from Ag to Ge). Where a line on other endings gives only their values, their warnings weren't printed. Such an ending may have a field, charge in its bands, next to no gap or rearranged atoms, as about half of those in a test of junctions did.", "warnings": ["The interface has rearranged, moving an atom of Ag in BaAg₂ by 1.5 Å. The work includes that, and another search could end elsewhere."]}, "run_times": ["structure search with the learned potential PET-MAD and D3 (108 atoms): 204 s on 16 vCPUs (Intel Xeon).", "r²SCAN+rVV10 relaxation of a slab in our DFT code, 4 runs (72 to 108 atoms): 198 to 1,197 s each on 16 vCPUs (AMD EPYC).", "r²SCAN+rVV10 single point of a slab in our DFT code, 4 runs (72 to 108 atoms): 56 to 189 s each on 16 vCPUs (AMD EPYC, Intel Xeon).", "r²SCAN+rVV10 relaxation of a slab in our DFT code (36 atoms): 174 s on 16 vCPUs (Intel Xeon).", "r²SCAN+rVV10 single point of a slab in our DFT code (36 atoms): 65 s on 16 vCPUs (AMD EPYC)."]}